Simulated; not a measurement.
{"formula": "C5H6N2O5", "space_group": "P-1", "property": "relaxed structure and formation energy", "method": {"name": "r²SCAN+rVV10", "program": "dft", "known_error": "On molecular and organic crystals with hydrogen in our tests, none with a Hubbard U, it put 14 formation energies 0.1 eV per atom below their measured enthalpies, and made volumes 5% too small, on average. Its competing phases and elements may have used any of our builds. Put on one zero, their energies agreed within 0.13 meV per atom in nine of ten, but about one magnetic run in fifty ended in another state."}, "notes": ["The hull is built from a list of measured and predicted phases of these elements, in the same method. Most of those were relaxed by a learned potential and then loosely by DFT, which in a few left the potential's cell as it was.", "The formation energy leaves out zero-point energy, which matters with so much hydrogen, and in our tests those of compounds rich in N–H bonds lay 0.06 to 0.19 eV per atom below their measured enthalpies.", "The cohesive energy is relative to free atoms, and not to free molecules.", "An organic compound can lie far above the hull and still keep, since its bonds change only over high barriers.", "The groups are judged by their atoms' distances, and leave out bonds to metals.", "A label such as C1 counts that element's sites, in the structure's order.", "The formation energy is relative to graphite, H₂ molecules, O₂ molecules and N₂ molecules.", "In a crystal of molecules, the gap in r²SCAN+rVV10 was typically 35 to 45% narrower than by G₀W₀ in our tests."], "structure": {"cell": {"a": 5.796, "b": 6.561, "c": 9.29, "alpha": 76.93, "beta": 73.27, "gamma": 70.72}, "sites": [["C", "2i", 0.0089, 0.0154, 0.2362], ["C", "2i", 0.0433, 0.141, 0.0984], ["C", "2i", 0.1732, 0.71, 0.9502], ["C", "2i", 0.2166, 0.8441, 0.2968], ["C", "2i", 0.436, 0.8237, 0.7075], ["H", "2i", 0.0591, 0.4601, 0.753], ["H", "2i", 0.2058, 0.5277, 0.5843], ["H", "2i", 0.2282, 0.1283, 0.0251], ["H", "2i", 0.2435, 0.064, 0.5653], ["H", "2i", 0.4394, 0.4011, 0.1191], ["H", "2i", 0.4281, 0.2943, 0.7406], ["O", "2i", 0.1684, 0.588, 0.0746], ["O", "2i", 0.1685, 0.7353, 0.4205], ["O", "2i", 0.2227, 0.4629, 0.687], ["O", "2i", 0.3543, 0.2002, 0.3778], ["O", "2i", 0.4397, 0.8249, 0.2066], ["N", "2i", 0.2226, 0.9678, 0.6701], ["N", "2i", 0.4004, 0.7087, 0.8512]], "relaxed_in": "r²SCAN+rVV10", "before_relaxation": {"source": "a measured one from the Crystallography Open Database", "space_group": "P-1", "cell": {"a": 5.899, "b": 6.929, "c": 9.592, "alpha": 74.68, "beta": 72.32, "gamma": 68.45}, "sites": [["C", "2i", 0.0106, 0.0132, 0.2372], ["C", "2i", 0.0429, 0.1367, 0.1022], ["C", "2i", 0.1747, 0.7115, 0.9452], ["C", "2i", 0.2201, 0.8443, 0.2981], ["C", "2i", 0.435, 0.8257, 0.7069], ["H", "2i", 0.079, 0.46, 0.743], ["H", "2i", 0.187, 0.528, 0.604], ["H", "2i", 0.189, 0.127, 0.04], ["H", "2i", 0.252, 0.038, 0.582], ["H", "2i", 0.45, 0.391, 0.13], ["H", "2i", 0.455, 0.276, 0.741], ["O", "2i", 0.1698, 0.5913, 0.067], ["O", "2i", 0.1773, 0.7424, 0.4206], ["O", "2i", 0.2111, 0.4582, 0.6848], ["O", "2i", 0.356, 0.1959, 0.375], ["O", "2i", 0.4401, 0.8228, 0.2079], ["N", "2i", 0.2205, 0.9691, 0.6698], ["N", "2i", 0.4001, 0.7067, 0.8469]]}}, "values": {"formation_energy_eV_per_atom": -0.713, "energy_above_hull_meV_per_atom": 97, "cohesive_energy_eV_per_atom": 4.96, "band_gap_eV": 2.72, "gap_is_direct": false, "least_direct_gap_eV": 2.87, "density_g_per_cm3": 1.83, "volume_Å3_per_atom": 8.78, "magnetic_order": "none", "covalent_groups_of_non_metals_per_formula_unit": {"C5H4N2O4": 1, "H2O": 1}, "dimensions_of_bonding": 0, "is_polar": false, "nearest_neighbours_Å": {"H–O": 0.97, "H–N": 1.03, "C–H": 1.08, "C–O": 1.22, "C–C": 1.36}, "neighbours": {"C1": "2 C at 1.36 and 1.50 Å and 1 N at 1.36 Å", "C2": "1 H at 1.08 Å and 2 C at 1.36 and 1.43 Å (C–C–C 118°)", "C3": "1 O at 1.25 Å, 1 N at 1.37 Å and 1 C at 1.43 Å", "C4": "2 O at 1.22 and 1.31 Å (126° apart) and 1 C at 1.50 Å", "C5": "1 O at 1.23 Å and 2 N at 1.37 Å", "H1 and H2": "1 O at 0.97 Å, facing 1 O at 1.80 to 1.81 Å (O–H···O 158 to 159°)", "H3": "1 C at 1.08 Å", "H4": "1 N at 1.03 Å, facing 1 O at 1.81 Å (N–H···O 167°)", "H5": "1 N at 1.04 Å, facing 1 O at 1.74 Å (N–H···O 178°)", "H6": "1 O at 1.04 Å, facing 1 O at 1.45 Å (O–H···O 172°)", "O1, O2 and O4": "1 C at 1.22 to 1.25 Å", "O3": "2 H at 0.97 Å (110° apart)", "O5": "1 H at 1.04 Å and 1 C at 1.31 Å", "N1 and N2": "1 H at 1.03 to 1.04 Å and 2 C at 1.36 to 1.37 Å (C–N–C 123 to 126°)"}, "lowest_mixture_of_other_formulas": [{"formula": "NH4HCO3", "space_group": "Pccn", "share_of_atoms": 0.556, "formation_energy_eV_per_atom": -0.965, "structure_is_from": "the Materials Project"}, {"formula": "C3H3O3N3", "space_group": "C2/c", "share_of_atoms": 0.222, "formation_energy_eV_per_atom": -0.711, "structure_is_from": "the Materials Project"}, {"formula": "C", "share_of_atoms": 0.139}, {"formula": "CO2", "space_group": "Pa-3", "share_of_atoms": 0.083, "formation_energy_eV_per_atom": -1.384, "structure_is_from": "the Materials Project"}], "energy_above_that_mixture_meV_per_atom": 97}, "measured": ["Measured at 298 K: a = 5.899 Å, b = 6.929 Å, c = 9.592 Å, α = 74.68°, β = 72.32° and γ = 68.45° (Portalone, Acta Crystallographica E, 2008; COD 2217954). The relaxed volume is 7.7% smaller. In the measured cell, the relaxed fractional coordinates put every atom but H within 0.10 Å of its measured place, and every H within 0.24 Å. A measured place of H is often rough, above all where it was found with X-rays, which hardly see H and put it too near the atom that it is bonded to.", "Measured: volume 9.51 Å³/atom (298 K, diffraction)."], "notes_on_the_results": {"notes": ["DFT reaches this structure both by itself and after a learned potential has taken the relaxation's first steps. No distortion of lower symmetry was looked for, except any that an order of spins or orbitals brings, so the crystal may be unstable against one.", "Its volume ends 8% smaller than in the measured structure from which it began. The calculation leaves out thermal and zero-point expansion.", "The strongest bonds, judged by their lengths, form separate C₅H₄O₄N₂ and H₂O groups, and the shortest contact between those is H–O at 1.45 Å. Between atoms other than H it is O–O at 2.49 Å.", "Learned potentials relaxed some other structures of this formula and put them higher, and DFT didn't calculate them. The nearest is in space group C2/c, and is estimated to lie about 360 meV per atom higher.", "The relaxed crystal is itself among the listed phases, and the Materials Project or the COD lists a sample in its space group.", "No moments survive from a start with parallel spins.", "The band gap is indirect, from the zone-boundary point k = (0, 0.5, 0) to the zone-boundary point k = (0.5, 0.5, 0). The least direct gap lies at a point near k = (0.1, 0.46, 0.03). Here k is in the reciprocal axes of the conventional cell."]}, "run_times": {"relaxation_and_ground_state": ["The learned potential PET-MAD, first guess at the structure, which DFT may not use (36 atoms): 31 s on 4 vCPUs (AMD EPYC).", "r²SCAN+rVV10 single point, 2 runs (36 atoms, 32 k-points, spin-polarised): 11 to 15 s each on 16 vCPUs (AMD EPYC).", "r²SCAN+rVV10 relaxation, 5 runs (36 atoms): from 9 s (32 k-points, 2 steps) to 21 s (32 k-points, 14 steps) on 16 vCPUs (AMD EPYC), summing to 80 s.", "r²SCAN+rVV10 single point with band energies, 3 runs (36 atoms, 32 k-points): from 7 s (bands at 15 k-points) to 16 s (bands at 132 k-points) on 16 vCPUs (AMD EPYC), summing to 36 s.", "Together these used 40 vCPU-minutes."]}}